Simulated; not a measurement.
{"formula": "Sr3Pt2Sb4", "space_group": "C2/m", "property": "orbital make-up of the electronic states", "method": {"name": "r²SCAN+rVV10, with Löwdin's projections of the states", "program": "our DFT code", "known_error": "In our tests on 61 crystals, our DFT code and VASP agreed within 0.05 eV on a centre and 1 point on a share nine times in ten, but another choice of orbitals often changes a share by 10 to 60% of itself, and typically moves a centre by 0.1 eV, or by 0.3 for an early metal's d and 0.7 for a metal's p."}, "notes": ["Our DFT code projects the states on free atoms' orbitals, made orthogonal by Löwdin's method, and our own script averages over energy, so counts and shares are approximate.", "A shell's centre is the mean energy of the middle 80% of its filled states, over all its element's atoms, and its marks are the means around their 10% and 90% points. Its count includes its share of the bonds, so a formally empty shell has one too.", "Energies are from the Fermi level, and states are counted down to −12 eV, or −17 for Sb 5s and Sb 5p. A shell may have gaps between its marks, so its centre is a mean and needn't be a level. Weight in a distant band can pull a mark far out, and the centre too.", "Densities of states are of both spins, and are converged to about 5%, except beside narrow peaks and in dips. Those at the Fermi level are averaged over about 0.1 eV, so beside a steep edge they take in its tail.", "The rest of the states lies in shells that aren't named, such as most elements' outer s, or in no orbital, as between the atoms. Most metals' empty p shells aren't projected on, so their neighbours' counts and shares take in part of that weight.", "The empty d shell of Sr is projected on for the shares, and not for the counts.", "The d shell of Sr is wide enough to take in part of the neighbours' states, so its weight at the Fermi level can be too high.", "These states are calculated without spin–orbit coupling, which would split Pt 5d and Sb 5p."], "structure": {"cell": {"a": 11.849, "b": 4.764, "c": 9.341, "beta": 110.99}, "sites": [["Sr", "2a", 0, 0, 0], ["Sr", "4i", 0.379, 0, 0.3183], ["Pt", "4i", 0.3269, 0, 0.6688], ["Sb", "4i", 0.1187, 0, 0.4094], ["Sb", "4i", 0.2833, 0, 0.9269]], "relaxed_in": "r²SCAN+rVV10", "starting_structure": "a calculated one from the Alexandria database"}, "values": {"filled_shells": {"Pt 5d": {"electrons_per_atom": 9.2, "centre_eV": -3.47, "lower_mark_eV": -4.9, "upper_mark_eV": -1.7}, "Sb 5s": {"electrons_per_atom": 1.7, "centre_eV": -9.69, "lower_mark_eV": -11.1, "upper_mark_eV": -4.5}, "Sb 5p": {"electrons_per_atom": 3.9, "centre_eV": -3.1, "lower_mark_eV": -5.5, "upper_mark_eV": -0.6}}, "states_at_the_fermi_level_per_eV_per_atom": 0.36, "mean_states_per_eV_per_atom_in_ranges_from_the_fermi_level": {"−1.5 to 0 eV": 0.45, "−0.3 to 0 eV": 0.4, "0 to 0.3 eV": 0.34, "0 to 1.5 eV": 0.43}, "shares_at_the_fermi_level_percent": {"Sb 5p": 49, "Sr 4d": 22, "Pt 5d": 17, "Sb 5s": 3, "the rest": 8}, "states_at_the_fermi_level_per_eV_per_atom_of_its_element": {"Sr 4d": 0.24, "Pt 5d": 0.28, "Sb 5s": 0.025, "Sb 5p": 0.4}}, "ground_state": {"method": "r²SCAN+rVV10", "program": "our DFT code", "energy_above_hull_meV_per_atom": 97, "magnetic_order": "none"}, "notes_on_the_results": {"notes": ["Within 1.5 eV of the Fermi level the density of states, per eV and atom and averaged over about 0.1 eV, is highest (0.63) at −0.70 eV. Within 1.5 eV of the Fermi level it is lowest (0.30) at −1.15 eV."]}, "run_times": {"this_property": ["Our DFT code, r²SCAN+rVV10 single point with density of states, 2 runs (9 atoms, 256 k-points, 1,800-point k-mesh for the density of states): 59 to 63 s each on 16 vCPUs.", "Of these, the runs added for the analysis of the shells (methods run: r²SCAN+rVV10) used 17 vCPU-minutes.", "Of these, the runs added for the analysis of the Fermi level (methods run: r²SCAN+rVV10) used 16 vCPU-minutes.", "A calculation may also rest on runs that weren't added for it."]}}